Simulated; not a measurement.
{"formula": "KBr", "space_group": "Fm-3m", "property": "the optical frequencies, with the atoms that move in each", "method": {"name": "lattice dynamics at Γ, starting from the crystal as relaxed in BLYP", "program": "our DFT code", "run_in": "BLYP", "as_run": ["Our DFT code calculated the vibrations at Γ by perturbation theory in BLYP, for the relaxed crystal."], "in_general": "The harmonic frequencies at the zone centre of the primitive cell are calculated in the ground state's own method and magnetic order, for a metal or an insulator. They leave out the longitudinal shift, anharmonicity and the rest of the zone, so they can't show that a crystal is stable. Against 15 or more crystals' measurements, r²SCAN's and HSE06's highest frequency was typically 2 or 3% off, more if soft. Our DFT code gives the force constants, or VASP the forces on displaced atoms, from which our own scripts take them. The scripts impose the crystal's symmetry and the acoustic sum rule, and find the modes."}, "notes": ["Our DFT code calculated the vibrations at Γ by perturbation theory in BLYP, for the relaxed crystal."], "structure": {"cell": {"a": 6.816}, "sites": [["K", "4a", 0, 0, 0], ["Br", "4b", 0.5, 0.5, 0.5]], "relaxed_in": "BLYP", "starting_structure": "a measured one from the Crystallography Open Database"}, "values": {"lowest_optical_vibration_at_Γ_in_cm⁻¹": 92, "highest_vibration_at_Γ_without_the_longitudinal_shift_in_cm⁻¹": 92}, "notes_on_the_results": {"notes": ["Optical vibrations at Γ in cm⁻¹: 92 (×3). Its kinetic energy is 67% K and 33% Br. In a polar crystal these are the transverse frequencies.", "Each element's frequency in cm⁻¹, if one of its atoms moved in every primitive cell, all in step, with the other atoms held, as a root mean square over sites and directions: K 76 and Br 53. The root mean square of all the frequencies at Γ, with the three acoustic ones as zero, is 65 cm⁻¹."]}, "run_times": {"this_calculation": ["Our DFT code, BLYP DFPT Γ-point phonons with their ground state (2 atoms, 5×5×5 k-mesh): 2 s on 4 vCPUs (Intel Xeon)."]}}